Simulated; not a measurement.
{"formula": "Ba3Al2Ge4", "space_group": "C2/m", "property": "electric field gradients and quadrupole couplings", "method": {"name": "r²SCAN", "program": "dft", "known_error": "In our tests on 74 crystals, 83 quadrupole couplings of various elements lay typically 10% from the measured ones, and within 25% four times in five, though small ones can be far off."}, "notes": ["The gradients are for atoms at rest. Vzz is the tensor's principal value of largest size. A coupling is the size of eQVzz/h, for the isotope's tabulated quadrupole moment Q (Stone, IAEA, INDC(NDS)-0833, 2021). A site's number counts its element's sites in the structure's order."], "caution": "Some of these results are doubtful; see the notes after them.", "structure": {"cell": {"a": 13.232, "b": 4.319, "c": 9.067, "beta": 109.56}, "sites": [["Ba", "2a", 0, 0, 0], ["Ba", "4i", 0.3984, 0, 0.3198], ["Al", "4i", 0.2932, 0, 0.6532], ["Ge", "4i", 0.12, 0, 0.3953], ["Ge", "4i", 0.2849, 0, 0.9447]], "relaxed_in": "r²SCAN", "starting_structure": "a calculated one from the Alexandria database"}, "values": {"sites": {"Ba1": {"Vzz_1e21_V_per_m2": 4.96, "asymmetry": 0.89, "isotope": "137Ba", "quadrupole_coupling_size_MHz": 28.3, "highest_NQR_line_MHz": 15.9}, "Ba2": {"Vzz_1e21_V_per_m2": 5.95, "asymmetry": 0.93, "isotope": "137Ba", "quadrupole_coupling_size_MHz": 33.9, "highest_NQR_line_MHz": 19.2}, "Al": {"Vzz_1e21_V_per_m2": 1.44, "asymmetry": 0.91, "Vzz_axis": "at 77° to its shortest bond (to Ge)", "isotope": "27Al", "quadrupole_coupling_size_MHz": 5.11, "highest_NQR_line_MHz": 1.37}, "Ge1": {"Vzz_1e21_V_per_m2": -2.41, "asymmetry": 0.98, "isotope": "73Ge", "quadrupole_coupling_size_MHz": 11.4, "highest_NQR_line_MHz": 1.75}, "Ge2": {"Vzz_1e21_V_per_m2": -13.6, "asymmetry": 0.47, "isotope": "73Ge", "quadrupole_coupling_size_MHz": 64.3, "highest_NQR_line_MHz": 10.5}}}, "ground_state": {"method": "r²SCAN", "program": "dft", "energy_above_hull_meV_per_atom": 0, "magnetic_order": "none"}, "notes_on_the_results": {"notes": ["By Löwdin's projections, Al's p orbital along the axis of Vzz holds 0.59 electrons, and the two across it 0.66 each on average. These counts move charge from anions to cations, so they compare only between sites with like neighbours, and to about 0.03 electron. In our tests an imbalance of under 0.2 electron followed the gradient poorly.", "At Ba1, Ba2, Ge1 and Ge2, a coarser mesh of k-points may change the gradient by up to a quarter, or by 0.04 × 10²¹ V/m² where it is small.", "Where the asymmetry is near 1, Vzz's sign and axis say little.", "The remaining notes are on the crystal's structure and ground state.", "The ground state's bands, in r²SCAN, touch or overlap only slightly, and that functional can close a real gap."]}, "run_times": {"this_property": ["r²SCAN single point with electric field gradients, 2 runs (9 atoms): 23 s (875 k-points) and 34 s (1,920 k-points) on 16 vCPUs (AMD EPYC).", "r²SCAN single point (9 atoms, 400 k-points): 14 s on 16 vCPUs (AMD EPYC).", "Together these used 19 vCPU-minutes."]}}